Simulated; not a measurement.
{"formula": "K2ZrS4", "space_group": "Pbca", "property": "relaxed structure and formation energy", "method": {"name": "r²SCAN+rVV10", "program": "dft"}, "notes": ["A learned potential took the relaxation's first steps, and DFT finished it. No distortion of lower symmetry was looked for, except any that an order of spins or orbitals brings, so the crystal may be unstable against one.", "The hull is built from a list of measured and predicted phases of these elements, in the same method. Most of those were relaxed by a learned potential and then loosely by DFT, which in a few left the potential's cell as it was.", "In our tests the cohesive energies of 22 transition metals missed by 0.4 eV per atom on average, and a compound carries its elements' errors in proportion.", "A label such as K1 counts that element's sites, in the structure's order.", "The formation energy is relative to bcc K, ω-Zr (lower in r²SCAN+rVV10 than its usual form) and orthorhombic S₈.", "Our list of phases has no other structure of this formula, so none was compared.", "The gap in r²SCAN+rVV10 is typically 20 to 30% too narrow, by our tests."], "structure": {"cell": {"a": 6.714, "b": 22.789, "c": 9.432}, "sites": [["K", "8c", 0.0619, 0.1972, 0.0659], ["K", "8c", 0.2053, 0.5317, 0.3563], ["Zr", "8c", 0.0551, 0.1323, 0.6698], ["S", "8c", 0.0698, 0.161, 0.4052], ["S", "8c", 0.116, 0.5884, 0.0519], ["S", "8c", 0.1302, 0.5662, 0.6639], ["S", "8c", 0.2087, 0.7071, 0.769]], "relaxed_in": "r²SCAN+rVV10", "before_relaxation": {"source": "a calculated one from the Materials Project", "space_group": "Pbca", "cell": {"a": 6.767, "b": 23.126, "c": 9.509}, "sites": [["K", "8c", 0.066, 0.1985, 0.0691], ["K", "8c", 0.2033, 0.5317, 0.3581], ["Zr", "8c", 0.0535, 0.1315, 0.6706], ["S", "8c", 0.0723, 0.161, 0.4087], ["S", "8c", 0.1123, 0.5896, 0.0528], ["S", "8c", 0.1346, 0.5657, 0.6672], ["S", "8c", 0.2094, 0.705, 0.7688]]}}, "values": {"formation_energy_eV_per_atom": -1.517, "energy_above_hull_meV_per_atom": 0, "cohesive_energy_eV_per_atom": 4.39, "band_gap_eV": 2.22, "gap_is_direct": true, "least_direct_gap_eV": 2.22, "density_g_per_cm3": 2.74, "volume_Å3_per_atom": 25.77, "magnetic_order": "none", "dimensions_of_bonding": 3, "is_polar": false, "nearest_neighbours_Å": {"S–S": 2.11, "Zr–S": 2.51, "K–S": 3.05}, "neighbours": {"K1": "10 S at 3.20 to 3.91 Å [1 more S at 4.54 Å]", "K2": "7 S at 3.05 to 3.51 Å", "Zr": "6 S at 2.51 to 2.60 Å", "S1": "1 S at 2.11 Å, 1 Zr at 2.58 Å (S–S–Zr 66°) and 5 K at 3.31 to 3.57 Å", "S2": "1 S at 2.11 Å, 1 Zr at 2.59 Å (S–S–Zr 66°) and 4 K at 3.17 to 3.51 Å", "S3": "2 Zr at 2.51 and 2.60 Å (92° apart) and 4 K (3 at 3.05 to 3.18 and 1 at 3.91 Å)", "S4": "2 Zr at 2.51 and 2.53 Å (94° apart) and 4 K at 3.20 to 3.65 Å"}, "shortest_distances_of_other_pairs_Å": {"Zr–Zr": 3.68, "K–K": 3.91}, "lowest_mixture_of_other_formulas": [{"formula": "K2ZrS3", "space_group": "C2/m", "share_of_atoms": 0.6, "formation_energy_eV_per_atom": -1.74, "structure_is_by_analogy": true}, {"formula": "K4Zr3S14", "space_group": "C2/c", "share_of_atoms": 0.3, "formation_energy_eV_per_atom": -1.294, "structure_is_by_analogy": true}, {"formula": "K2S5", "space_group": "P2_12_12_1", "share_of_atoms": 0.1, "formation_energy_eV_per_atom": -0.723, "structure_is_from": "the Materials Project"}], "energy_above_that_mixture_meV_per_atom": -12}, "notes_on_the_results": {"notes": ["Through its 6 S, Zr shares edges with 2 Zr. That count leaves out K.", "The relaxed crystal is itself among the listed phases, one from the Materials Project, and the Materials Project or the COD lists a sample in its space group.", "No moments survive from a start with parallel spins.", "The band gap is direct, at Γ."], "on_the_method": {"known_error": "On compounds with a large volume per atom in our tests, it missed measured formation enthalpies by 0.06 eV per atom and volumes by 1.7% on average. Its competing phases and elements may have used any of our builds. Put on one zero, their energies agreed within 0.13 meV per atom in nine of ten, but about one magnetic run in fifty ended in another state."}}, "run_times": {"relaxation_and_ground_state": ["The learned potential PET-MAD, first guess at the structure, which DFT may not use (56 atoms): 15 s on 4 vCPUs (Intel Xeon).", "r²SCAN+rVV10 single point, 2 runs (56 atoms): 22 s (8 k-points, spin-polarised) and 33 s (30 k-points) on 16 vCPUs (AMD EPYC).", "r²SCAN+rVV10 relaxation (56 atoms, 8 k-points, 7 steps): 33 s on 16 vCPUs (AMD EPYC).", "r²SCAN+rVV10 single point with band energies, 3 runs (56 atoms, 8 k-points): from 12 s (bands at 6 k-points) to 44 s (bands at 39 k-points) on 16 vCPUs (AMD EPYC), summing to 84 s.", "Together these used 47 vCPU-minutes."]}}